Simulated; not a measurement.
{"step": "N2O* → N2* + O*", "covered_by": "(Cp)*, 3 in the cell, or 1.9 a nm²", "abbreviations": {"Cp": "cyclopentadienyl, C5H5"}, "face": "Rh(111)", "about": "Part of a network of reactions for the thermal atomic layer deposition of Rh on itself. The slab was cut from the crystal at rev-vdW-DF2's lattice (a = 3.811 Å), and is 6.6 Å thick, with its lowest 50% of atoms held. In rev-vdW-DF2's tests of this slab with Cl, CO and an adatom, a finer k-mesh than the energies' moved an energy of adsorption by up to 0.01 eV (0.6%), a wider cell (where the site was the same) by 0.04 eV (2.1%), and more held layers by 0.06 eV (3.0%), where the percentages are of those energies' mean size. The clean slab has no moment in rev-vdW-DF2, but r²SCAN+rVV10 has a magnetic state that is 3 meV an atom lower, which isn't used.", "method": "Plane-wave PAW DFT in our DFT code. rev-vdW-DF2 made the structures and vibrations, from starts that learned potentials proposed, and r²SCAN+rVV10, optB88-vdW and RPBE are single points on those structures. optB88-vdW is close kin to rev-vdW-DF2, so their agreement shows little. RPBE has no dispersion, so it binds large fragments too weakly, to the slab and to each other. A star marks what is adsorbed. Energies are electronic, with no zero-point energy unless they say so. PET-MAD ran with D3 dispersion. The slab is Rh100, with its lowest 50 atoms held, in a cell of 1.57 nm² by 22.5 Å, with a dipole correction. Its k-mesh is 2×2 shifted for structures and 3×3 for energies, which are extrapolated from a Gaussian smearing of 0.2 eV. Each energy had a search for lower electronic states. rev-vdW-DF2's also tested for a magnet, and the other methods have spin only where it found one. In a bond or a structure the slab's atoms are marked (s) and the layer's (l), and z is from the slab's highest atom under the layer alone. Atoms count as bonded within 1.22 times the sum of their covalent radii plus 0.1 Å, and hollows of different stacking aren't told apart. Wavenumbers are with the slab held still, so by the reduced mass the stretch of a bond to one of its atoms is too low, by up to about half where that atom is much the lighter. The layer is held still too, so the stretch of a heavy atom's bond to one of its light atoms can be several times too low. The layer's copies are spectators, and whatever the equation names is added to them. Every structure has that same count, which stay whole on the slab but are arranged anew, and its energy is taken against the layer alone, as its own search arranged it, which needn't be the lowest way. What is added can squeeze the spectators into the rest of a small cell, which can cost more than on a wide face at this coverage. Only a metal atom that is added, bare or in a complex, may bond to spectators, and not if one of its ligands is their like. Any other bond to one counts as another species, and so as another step. Whether such a layer would form, or last at a process's temperature, isn't tested here. Each reactant and product is at its lowest found, in a cell of its own with the whole layer. But N2O* was sought by landing the free molecule, so a lower form may lie behind a barrier. A path may pass through such a form, and the values still count from the given one.", "the_layer_alone_in_rev-vdW-DF2": {"copies_by_their_bonds": {"C to 1 Rh (×5)": 3}}, "search": "The learned potential PET-MAD began 18 scans and 40 guesses with the bonds half made, tried tops in 112 further arrangements of the spectators, and refined the lowest. DFT tried 3 of its lowest paths, and a lower one may exist. Moves between sites, of the spectators too, are taken to be faster than the step.", "known_errors": ["Against 15 barriers of small molecules on Ru, Rh, Ir and NiAl, derived from measurements (three are those of functionals that match molecular beams, one of them RPBE), the mean absolute error was 0.41 eV (46% of the mean size) in rev-vdW-DF2, 0.50 (55%) in r²SCAN+rVV10, 0.35 (39%) in optB88-vdW and 0.16 (18%) in RPBE. On average rev-vdW-DF2 put the 7 from the gas 0.56 eV (77%) too low, the 5 splittings on the surface 0.29 eV (31%) too low and the 3 recombinations 0.28 eV (22%) too high. In rev-vdW-DF2, 29 differences between them of over 0.2 eV (0.87 on average) were 58% off, and 86% had the right sign. So rev-vdW-DF2 missed our pass mark (0.2 eV and 25%, with differences under 50% off and 85% right in sign). RPBE met it. Trends between faces are barely tested. No measured case had a halogen, a precursor or a large ligand, or was on Mo or a silicide.", "That check is of clean faces. Among spectators only two values were checked, water's binding among O on Ru and CO's barrier to burning among O on Rh (with 0.44 of a layer, against the measured 0.5), and the mean absolute error was 0.18 eV (20% of the mean size) in rev-vdW-DF2, 0.33 (37%) in r²SCAN+rVV10, 0.18 (21%) in optB88-vdW and 0.27 (30%) in RPBE. These are too few for a pass.", "A lower arrangement may exist. A fragment that is no step's reactant has seldom had such a start.", "Of 161 random states and tops on covered faces, a search twice as long from another seed found one lower by over 0.1 eV for 29 (18%), by 1.12 eV at most, and only a higher one for 25. It found one for 1 of the 2 that had none.", "In 14 random cases with no spin in the narrower cells, VASP's r²SCAN+rVV10 gave the saddles' heights over their two ends within 0.008 eV of this program's on average (1.0% of their mean size), and 0.04 eV at worst."], "outcome": "The top is a saddle that was converged on DFT's forces, with a negative curvature along its mode. DFT relaxations from its two sides gave the structures before and after it. Those could stop at 0.05 eV/Å, so either may be a shelf and no true minimum.", "top_above_the_reactants_eV": {"covered": {"rev-vdW-DF2": 0.07, "r²SCAN+rVV10": 0.09, "optB88-vdW": 0.05, "RPBE": 0.09, "range": "0.04 eV, of values near zero (0.04 eV without RPBE)"}, "clean": {"rev-vdW-DF2": 0.21, "r²SCAN+rVV10": 0.24, "optB88-vdW": 0.1, "RPBE": 0.17}}, "top_above_the_free_molecule_eV": {"covered": {"rev-vdW-DF2": -0.69, "r²SCAN+rVV10": -0.85, "optB88-vdW": -0.8, "RPBE": 0.22, "range": "1.07 eV, 167% of their mean size (0.16 eV without RPBE)", "signs": "differ, but only by RPBE's"}, "clean": {"rev-vdW-DF2": -0.39, "r²SCAN+rVV10": -0.55, "optB88-vdW": -0.47, "RPBE": 0.39}}, "top_above_the_products_eV": {"covered": {"rev-vdW-DF2": 2.44, "r²SCAN+rVV10": 2.62, "optB88-vdW": 2.45, "RPBE": 2.45, "range": "0.18 eV, 7% of their mean size (0.18 eV without RPBE)"}, "clean": {"rev-vdW-DF2": 2.73, "r²SCAN+rVV10": 2.94, "optB88-vdW": 2.75, "RPBE": 2.74}}, "reaction_energy_eV": {"covered": {"rev-vdW-DF2": -2.37, "r²SCAN+rVV10": -2.53, "optB88-vdW": -2.4, "RPBE": -2.35, "range": "0.18 eV, 7% of their mean size (0.16 eV without RPBE)", "signs": "agree"}, "clean": {"rev-vdW-DF2": -2.52, "r²SCAN+rVV10": -2.7, "optB88-vdW": -2.65, "RPBE": -2.58}}, "rise_of_the_top_from_the_clean_face_eV": {"rev-vdW-DF2": -0.3, "r²SCAN+rVV10": -0.3, "optB88-vdW": -0.33, "RPBE": -0.18, "range": "0.15 eV, 54% of their mean size (0.03 eV without RPBE)", "signs": "agree"}, "entrance": "PET-MAD pressed the molecule through the layer onto the slab and lifted it off in several ways, and DFT relaxed only the highest point of the lowest one or two, with the height of its centre held and springs that keep its bonds from stretching far, which can raise it. A point whose layer then moved by over 0.8 Å is passed over, so the easiest way in may be lower. It lay 4.2 Å from the slab, and at -0.15 eV against the free molecule in rev-vdW-DF2. So no clear barrier over the gas was seen, but the potential may hide one further in.", "rates": {"about": "By transition-state theory, at kT/h over the highest in free energy of the top and the two sides, with no tunnelling, diffusion or count of equivalent paths. Where two fragments meet, a constant is per site, and is to be multiplied by both coverages. The adsorbate's atoms vibrate harmonically on a rigid slab, with imaginary modes and those under 50 cm⁻¹ raised to that, which understates the entropy of what is loosely bound. They leave out the layer's own vibrations and the entropy of its arrangements.", "°C": [200, 300, 400], "forward": {"rev-vdW-DF2_zero_point_change_to_the_top_eV": -0.04, "rev-vdW-DF2_prefactor_over_the_top_at_300_°C_per_s": "8.7e+12", "log10_rate_constant_per_s": {"rev-vdW-DF2": [12.5, 12.6, 12.7], "r²SCAN+rVV10": [12.4, 12.5, 12.6], "optB88-vdW": [12.8, 12.8, 12.9], "RPBE": [12.3, 12.4, 12.6], "range": [0.5, 0.4, 0.3], "range_without_RPBE": [0.4, 0.3, 0.3]}}, "backward": {"rev-vdW-DF2_zero_point_change_to_the_top_eV": -0.04, "rev-vdW-DF2_prefactor_over_the_top_at_300_°C_per_s": "3.9e+12", "log10_rate_constant_per_s": {"rev-vdW-DF2": [-13.0, -8.5, -5.4], "r²SCAN+rVV10": [-14.9, -10.1, -6.7], "optB88-vdW": [-13.1, -8.6, -5.4], "RPBE": [-13.0, -8.5, -5.4], "range": [1.9, 1.6, 1.3], "range_without_RPBE": [1.9, 1.6, 1.3]}}, "from_the_gas": {"about": "Of an ideal gas that is trapped at every collision, and then either leaves or takes this step, on 15 sites a nm². It assumes a free way to where the path begins, which may be a ready hole in the layer, so the real chance may be orders of magnitude lower.", "collisions_per_site_and_s_at_10_Pa": [12000.0, 11000.0, 10000.0], "log10_chance_per_collision_if_the_way_in_is_free": {"rev-vdW-DF2": [0.0, 0.0, 0.0], "r²SCAN+rVV10": [0.0, 0.0, 0.0], "optB88-vdW": [0.0, 0.0, 0.0], "RPBE": [-5.2, -4.8, -4.4], "range": [5.2, 4.8, 4.4], "range_without_RPBE": [0.0, 0.0, 0.0]}}}, "in_rev-vdW-DF2": {"apart": {"N2O*": "N to 1 Rh; O to 1 Rh", "N2*": "N to 1 Rh", "O*": "O to 3 Rh"}, "along_the_path": {"before": {"eV_against_the_top_on_the_structures_mesh": -0.07, "parting_N2–O3_Å": 1.35, "bonded": "N to 1 Rh; O to 1 Rh"}, "top": {"eV_against_the_top_on_the_structures_mesh": 0.0, "parting_N2–O3_Å": 1.55, "bonded": "N to 1 Rh; O to 1 Rh"}, "after": {"eV_against_the_top_on_the_structures_mesh": -2.41, "parting_N2–O3_Å": 3.56, "bonded": "N to 1 Rh; O to 3 Rh"}}, "at_the_top": {"bonds_to_the_slab_Å": {"N1–Rh(s)": [1.98], "O3–Rh(s)": [1.96]}, "own_bonds_Å": {"N1–N2": 1.19, "N2–O3": 1.55}, "bader_charge_e": -0.84, "bader_charges_e": {"N1": -0.3, "N2": 0.05, "O3": -0.59}, "work_function_eV": {"the_layer_alone": 4.02, "with_it": 4.35}, "wavenumbers_cm-1": "469i 87 111 155 350 355 448 608 1634", "to_the_nearest_spectators_Å": ["N1–H(l) 2.59", "N2–H(l) 2.67", "O3–H(l) 3.69"], "structure_Å": "N1 0.00 0.00 1.90; N2 -0.98 0.10 2.56; O3 -2.34 0.27 1.84; Rh(s) 0.33 0.01 -0.06; Rh(s) -2.35 0.02 -0.10; H(l) 2.22 1.25 2.33; H(l) -2.20 -2.26 2.33; H(l) -4.34 3.33 2.36"}}, "notes": ["Some of the clean face's values are from a cell of another width.", "In RPBE the reactant lies above the free molecule at this structure, so barriers and rates from that state mean little there."], "run_times": ["a search for a fragment's layers with the learned potential PET-MAD (160 atoms): 1,438 s on 16 vCPUs (AMD EPYC).", "anneals by molecular dynamics, and relaxations with a learned potential, and not DFT (130 atoms): 100 s on one shared H100.", "relaxations with a learned potential, and not DFT (130 atoms): 1 s on one shared H100.", "rev-vdW-DF2 relaxation of a slab in our DFT code, 4 runs (130 atoms): 118 to 147 s each on 16 vCPUs (AMD EPYC).", "rev-vdW-DF2 single point on a slab in our DFT code, with a search for lower electronic states, 4 runs (130 to 133 atoms): 82 to 3,026 s each on 16 vCPUs (AMD EPYC, Intel Xeon).", "a search for a fragment's poses with the learned potential PET-MAD (103 atoms): 685 s on 16 vCPUs (AMD EPYC).", "a search for a step's saddles with the learned potential PET-MAD, 2 runs (103 to 133 atoms): 1,545 to 3,297 s each on 16 vCPUs (AMD EPYC).", "a search for a fragment's poses among spectators with the learned potential PET-MAD (133 atoms): 786 s on 16 vCPUs (AMD EPYC).", "rev-vdW-DF2 search for a saddle and its ends in our DFT code, with the learned potential PET-MAD choosing the steps (133 atoms): 3,244 s on 16 vCPUs (Intel Xeon).", "r²SCAN+rVV10 single point on a slab in our DFT code, with a search for lower electronic states, 2 runs (130 to 133 atoms): 442 to 714 s each on 16 vCPUs (AMD EPYC, Intel Xeon).", "optB88-vdW single point on a slab in our DFT code, with a search for lower electronic states, 2 runs (130 to 133 atoms): 100 to 140 s each on 16 vCPUs (AMD EPYC).", "RPBE single point on a slab in our DFT code, with a search for lower electronic states, 2 runs (130 to 133 atoms): 123 to 128 s each on 16 vCPUs (AMD EPYC, Intel Xeon).", "rev-vdW-DF2 force constants of an adsorbate by finite differences in our DFT code (133 atoms): 1,703 s on 16 vCPUs (Intel Xeon)."]}